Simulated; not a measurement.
{"formula": "Rb4BeBr6", "space_group": "Cm", "property": "refractive index and optical absorption", "method": {"name": "r²SCAN+rVV10 by independent particles, moved to HSE06's gap, without excitons, local fields, phonons or spin–orbit coupling", "program": "dft", "known_error": "In our tests on 54 crystals with direct gaps over 1.2 eV, it missed the refractive index measured below the gap by 3% on average, while Abbe numbers were about a quarter too high, and absorption near the edge was often only half the measured."}, "notes": ["The onsets rest on HSE06's gap, which is too narrow in such halides, and leave out excitons, which lower a real edge and so take back part of that error. In our tests on five, that gap lay from 1.5 eV under the measured edge of absorption to 0.3 above it.", "The remaining notes are on the crystal's structure and ground state.", "The gap of a halide in r²SCAN+rVV10 is typically 25 to 35% too narrow, by our tests."], "caution": "Some of these results are doubtful; see the notes after them.", "values": {"refractive_index_at_long_wavelengths": 1.66, "electronic_permittivity": 2.75, "refractive_index_at_589_nm": 1.68, "refractive_index_at_589_nm_by_polarisation": {"at 25° from a": 1.68, "along b": 1.68, "at 56° from c": 1.69}, "birefringence_at_long_wavelengths": 0.011, "birefringence_at_589_nm": 0.012, "abbe_number": 38, "onset_of_direct_absorption_at_1_per_μm_eV": 5.21, "onset_above_band_gap_eV": 0.12, "onset_of_direct_absorption_at_10_per_μm_eV": 6.61, "direct_absorption_at_589_nm_per_μm": 0, "efficiency_of_an_ideal_solar_cell_0.5_μm_thick_by_direct_absorption_percent": 0.0}, "structure": {"cell": {"a": 13.563, "b": 6.953, "c": 9.646, "beta": 120.5}, "sites": [["Rb", "2a", 0, 0, 0], ["Rb", "2a", 0.2182, 0, 0.7801], ["Rb", "2a", 0.4126, 0, 0.5041], ["Rb", "2a", 0.6672, 0, 0.3501], ["Be", "2a", 0.6929, 0, 0.9827], ["Br", "2a", 0.1406, 0, 0.3968], ["Br", "2a", 0.511, 0, 0.9265], ["Br", "2a", 0.6996, 0, 0.7573], ["Br", "2a", 0.9384, 0, 0.6186], ["Br", "4b", 0.2787, 0.2493, 0.1235]], "relaxed_in": "r²SCAN+rVV10", "starting_structure": "a calculated one from the Alexandria database"}, "ground_state": {"method": "r²SCAN+rVV10", "program": "dft", "energy_above_hull_meV_per_atom": 59, "magnetic_order": "none"}, "notes_on_the_results": {"notes": ["Every transition is moved up by 0.63 eV, which makes the least direct gap 5.10 eV, as in HSE06. That is also its band gap, to within 0.02 eV.", "The transition across r²SCAN+rVV10's least direct gap, at Γ, is allowed: its Kane energy 2|p|²/m is 1.11 eV, as a mean over polarisations.", "Some polarisation reaches 1 per μm at 5.12 eV, and at 5.42 eV all of them do, a spread of 0.30 eV. The first polarisation lies at 29° from c and the last at 57° from c, 86° apart.", "Up to 12 eV, the mean ε₂, smoothed by 0.1 eV, has peaks of 3.8 at 8.2 eV and 3.9 at 10.0 eV.", "Spin–orbit coupling, which is left out, narrows the band gap by 0.09 eV, and may move the onsets by as much.", "The remaining notes are on the crystal's structure and ground state.", "The crystal's relaxation moved far from the starting structure."]}, "run_times": {"this_property": ["HSE06 single point with band energies (11 atoms, 16 k-points, bands at 4 k-points): 19 s on 16 vCPUs (Intel Xeon).", "r²SCAN+rVV10 single point with independent-particle optics (11 atoms, 48 k-points, 107 bands, k·p interpolation between the k-points): 89 s on 4 vCPUs (Intel Xeon).", "r²SCAN+rVV10 single point with independent-particle optics (11 atoms, 48 k-points, 1 k-point for the optics, 32 empty bands): 84 s on 4 vCPUs (Intel Xeon).", "Together these used 17 vCPU-minutes."]}}